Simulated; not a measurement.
{"formula": "La4Pd2In5", "space_group": "P2/m", "property": "electric field gradients and quadrupole couplings", "method": {"name": "r²SCAN", "program": "our DFT code", "known_error": "In our tests on 74 crystals, 83 quadrupole couplings of various elements lay typically 10% from the measured ones, and within 25% four times in five, though small ones can be far off."}, "notes": ["The gradients are for atoms at rest. Vzz is the tensor's principal value of largest size. A coupling is the size of eQVzz/h, for the isotope's tabulated quadrupole moment Q (Stone, IAEA, INDC(NDS)-0833, 2021). A site's number counts its element's sites in the structure's order.", "Spin–orbit coupling is left out, which can move the gradients at and beside In. In our tests it moved some heavy elements' by next to nothing, and Bi's in Bi₂Se₃ by over half.", "The gradient at Pd is what is left of large parts that cancel. In our repeats of gradients over 0.3 × 10²¹ V/m² that passed our other checks, our DFT code's and VASP's sizes differed by over a quarter at 3 of 36 sites of Pd and 12 of 55 of Pt."], "caution": "Some of these results are doubtful; see the notes after them.", "values": {"sites": {"La1": {"Vzz_1e21_V_per_m2": 2.54, "asymmetry": 0.52, "isotope": "139La", "quadrupole_coupling_size_MHz": 12.6, "highest_NQR_line_MHz": 2.63}, "La2": {"Vzz_1e21_V_per_m2": -2.59, "asymmetry": 0.86, "isotope": "139La", "quadrupole_coupling_size_MHz": 12.9, "highest_NQR_line_MHz": 2.55}, "Pd": {"Vzz_1e21_V_per_m2": 14.5, "asymmetry": 0.38, "isotope": "105Pd", "quadrupole_coupling_size_MHz": 232, "highest_NQR_line_MHz": 67.7}, "In1": {"Vzz_1e21_V_per_m2": -15.4, "asymmetry": 0.56, "Vzz_axis": "at 62° to its shortest bond (to In)", "isotope": "115In", "quadrupole_coupling_size_MHz": 288, "highest_NQR_line_MHz": 46.7}, "In2": {"Vzz_1e21_V_per_m2": -11.1, "asymmetry": 0.43, "Vzz_axis": "at 24° to its shortest bond (to Pd)", "isotope": "115In", "quadrupole_coupling_size_MHz": 208, "highest_NQR_line_MHz": 34.1}, "In3": {"Vzz_1e21_V_per_m2": -9.54, "asymmetry": 0.51, "Vzz_axis": "along c", "isotope": "115In", "quadrupole_coupling_size_MHz": 178, "highest_NQR_line_MHz": 29.0}}}, "structure": {"cell": {"a": 7.924, "b": 3.813, "c": 10.051, "beta": 94.54}, "sites": [["La", "2m", 0.2599, 0, 0.5549], ["La", "2m", 0.3314, 0, 0.1378], ["Pd", "2n", 0.4312, 0.5, 0.3622], ["In", "1b", 0, 0.5, 0], ["In", "2n", 0.0499, 0.5, 0.307], ["In", "2n", 0.3086, 0.5, 0.842]], "relaxed_in": "r²SCAN", "starting_structure": "a calculated one from the Alexandria database"}, "ground_state": {"method": "r²SCAN", "program": "our DFT code", "energy_above_hull_meV_per_atom": 91, "magnetic_order": "none"}, "notes_on_the_results": {"notes": ["By Löwdin's projections, In1's p orbital along the axis of Vzz holds 0.81 electrons, and the two across it 0.62 each on average; In2's p orbital along the axis of Vzz holds 0.81 electrons, and the two across it 0.66 each on average; In3's p orbital along the axis of Vzz holds 0.80 electrons, and the two across it 0.66 each on average. These counts move charge from anions to cations, so they compare only between sites with like neighbours, and to about 0.03 electron. In our tests an imbalance of under 0.2 electron followed the gradient poorly.", "At La1, La2 and Pd, a coarser mesh of k-points may change the gradient by up to a quarter, or by 0.04 × 10²¹ V/m² where it is small.", "Where the asymmetry is near 1, Vzz's sign and axis say little."]}, "run_times": {"this_property": ["Our DFT code, r²SCAN single point with electric field gradients, 2 runs (11 atoms): 13 s (280 k-points) and 22 s (660 k-points) on 16 vCPUs (AMD EPYC).", "Our DFT code, r²SCAN single point (11 atoms, 280 k-points): 19 s on 16 vCPUs (AMD EPYC).", "Together these used 14 vCPU-minutes."]}}